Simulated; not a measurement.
{"material": "amorphous C₉₁H₉ at 2.639 g/cm³", "nominal_atomic_percent": {"C": 91.0, "H": 9.0}, "how_its_cells_were_made": "Learned potentials (NEPs) cooled 6 melts of about 109 atoms (starting temperature 4000 K) at 140 K/ps, at the stated density. Of several coolings of each, the amorphous one of lowest energy was annealed by the learned potential PET-MAD. The amorphous ones were 3 from NEP89. VASP, in r²SCAN+rVV10 without spin, then relaxed each glass's atoms at 0 K. Springs hindered gas molecules from forming while it was hot. The density is an input. So fast a quench leaves far more dangling bonds than a real film has, and the composition may really crystallise or unmix.", "cell": "Number 2 of 3. One cell's values scatter about the glass's.", "atoms_in_the_cell": {"C": 99, "H": 10}, "structure": {"method": "A learned potential's quench, last relaxed in r²SCAN+rVV10 by our DFT code.", "cubic_cell_side_angstrom": 9.104, "positions_angstrom": {"C": [[8.26, 2.67, 2.37], [2.75, 0.77, 1.43], [2.1, 8.75, 4.36], [4.64, 4.24, 6.47], [6.73, 5.33, 1.77], [3.29, 3.68, 6.7], [7.89, 3.51, 8.88], [2.55, 0.76, 8.2], [8.6, 4.59, 4.79], [3.31, 3.13, 4.3], [2.83, 6.02, 3.88], [5.38, 2.08, 5.5], [4.66, 3.77, 1.18], [2.64, 6.26, 6.44], [7.21, 6.44, 2.74], [5.28, 0.07, 3.43], [0.03, 8.08, 5.32], [4.54, 2.21, 4.42], [8.84, 3.01, 4.87], [4.99, 6.8, 3.44], [8.17, 8.7, 2.85], [6.53, 7.71, 4.99], [5.43, 4.59, 2.17], [3.47, 0.53, 0.21], [1.52, 6.81, 0.83], [1.46, 6.14, 4.31], [1.97, 1.08, 4.56], [8.56, 0.24, 5.18], [0.02, 5.61, 5.99], [1.28, 3.68, 8.66], [5.39, 8.02, 2.52], [3.26, 8.34, 4.95], [3.7, 8.97, 6.2], [4.06, 6.35, 5.85], [3.29, 1.31, 2.58], [6.95, 7.86, 2.16], [3.97, 7.0, 0.5], [2.65, 3.4, 9.03], [2.57, 6.54, 7.75], [6.33, 6.52, 4.05], [6.34, 6.78, 7.39], [6.13, 5.31, 4.87], [3.79, 4.74, 4.13], [6.98, 6.05, 0.45], [6.87, 2.89, 0.47], [0.2, 6.48, 1.38], [0.38, 5.29, 3.55], [4.71, 5.08, 5.32], [4.46, 5.45, 2.88], [1.37, 0.88, 1.05], [2.62, 3.0, 5.64], [2.39, 2.08, 3.48], [1.0, 4.08, 7.4], [1.02, 7.71, 4.21], [7.13, 4.53, 5.23], [4.81, 7.0, 7.06], [4.71, 8.45, 6.95], [0.15, 3.47, 1.77], [5.54, 9.04, 8.04], [8.53, 7.0, 5.98], [3.87, 6.77, 8.26], [5.57, 3.07, 6.64], [1.39, 6.66, 8.52], [2.81, 6.75, 1.32], [5.06, 7.89, 1.03], [6.58, 8.01, 8.3], [7.04, 3.58, 6.46], [7.6, 1.11, 5.9], [8.47, 6.25, 0.35], [1.25, 0.88, 8.79], [4.71, 9.09, 0.16], [9.08, 7.74, 3.17], [3.82, 7.05, 4.52], [2.78, 0.76, 6.82], [8.41, 0.77, 3.8], [1.92, 4.21, 6.28], [8.94, 5.03, 7.31], [6.03, 8.94, 4.64], [2.36, 4.57, 2.06], [7.57, 4.41, 7.69], [0.09, 3.57, 0.38], [3.52, 3.11, 7.99], [2.2, 1.59, 5.79], [6.7, 5.57, 8.16], [8.44, 2.14, 3.69], [0.11, 6.18, 8.25], [7.16, 2.25, 1.66], [5.45, 3.1, 0.19], [4.9, 2.85, 8.07], [3.08, 5.82, 2.44], [4.51, 1.21, 3.34], [6.31, 0.99, 5.47], [6.53, 7.52, 0.61], [1.08, 4.35, 2.49], [8.74, 6.39, 2.76], [8.1, 2.49, 6.16], [7.17, 7.27, 6.24], [1.51, 5.63, 5.72], [3.23, 3.81, 1.12]], "H": [[6.4, 1.66, 2.15], [7.49, 4.58, 1.87], [1.55, 2.48, 2.95], [0.33, 0.87, 8.23], [0.55, 0.9, 1.73], [5.91, 0.93, 7.79], [4.88, 4.86, 7.33], [0.78, 2.82, 5.0], [8.84, 2.45, 6.97], [5.8, 3.9, 2.94]]}}, "density": {"method": "It's an input.", "g_per_cm3": 2.64}, "pressure": {"method": "The static pressure at that density, in r²SCAN+rVV10 by our DFT code.", "known_error": "It was within 1.5 GPa of VASP's in 19 films. It depends on the quench, and isn't a prediction of a deposited film's stress.", "gpa": 8.3}, "thermal_conductivity": {"method": "Calculated by the harmonic theory of Allen and Feldman, in r²SCAN+rVV10 without spin, by our plane-wave PAW DFT code. That relaxed the cell's atoms again at its volume, to 0.003 eV/Å, and found its force constants by perturbation theory, at 500 eV and the k-point (¼, ¼, ¼). They were interpolated to 4×4×4 wavevectors. The long-ranged forces of the Born charges are left out in this cell, where the filled and empty levels at that k-point, which may be a defect's, lie within 0.5 eV, and the levels there are smeared by 0.05 eV. A mode's diffusivity sums its couplings to the others by the heat flux, and we gave that sum's delta function a Gaussian's standard deviation of 2.8 meV, which is four spacings of the lower half of the modes. The modes have Bose–Einstein statistics, and the structure is frozen at every temperature. Anharmonicity, the long free paths of sound waves, any electrons' heat and a film's interfaces are left out.", "known_error": "It failed its check, and can read far too low. For 17 films of silicon nitride, silicon and carbon at room temperature, it gave a median 0.7 of the measured value, and 0.4 to 1.0 for eight in ten. It told them apart no better than one constant does. Hydrogenated silicon came out at a third of the measured value, and a bulk diamond-like carbon at under a tenth. Three carbon films read 0.8 to 1.5 at room temperature, and 0.4 to 0.9 at 100 K.", "cautions": ["Some of these results are doubtful; see the notes after them."], "at_300_k_w_per_m_k": 1.67, "along_x_y_and_z_at_300_k_w_per_m_k": [1.88, 1.25, 1.87], "by_temperature_w_per_m_k": {"100 K": 0.388, "150 K": 0.723, "200 K": 1.07, "250 K": 1.39, "300 K": 1.67, "400 K": 2.1, "500 K": 2.39, "600 K": 2.58}, "notes_on_the_results": {"cautions": ["In this cell, halving or doubling the Gaussian changes the value at 100 K by 30%."]}}, "notes_on_the_results": {"remarks": ["3 of the 6 melts ended with crystallites or stacked layers, and are left out."]}, "run_times": ["r²SCAN+rVV10 relaxation, perturbation theory and Allen–Feldman sums in our DFT code (109 atoms): 371 s on 16 vCPUs (AMD EPYC)."]}